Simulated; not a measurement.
{"fragment": "CH3O", "formula": "CH3O", "covered_by": "CO*, 12 in the cell, or 8.9 a nm²", "face": "Ru(10-15)", "about": "Part of a network of reactions for the thermal atomic layer deposition of Ru on itself. The slab was cut from the crystal at rev-vdW-DF2's lattice (a = 2.711, c = 4.276 Å), and is 7.2 Å thick, with its lowest 50% of atoms held. It has narrow (0001) terraces, between steps of both close-packed sorts. In rev-vdW-DF2's tests of this slab with Cl, CO and an adatom, a finer k-mesh than the energies' moved an energy of adsorption by up to 0.01 eV (0.6%), a wider cell (where the site was the same) by 0.01 eV (0.6%), and more held layers by 0.13 eV (7.0%), where the percentages are of those energies' mean size.", "method": "Plane-wave PAW DFT in our DFT code. rev-vdW-DF2 made the structures and vibrations, from starts that learned potentials proposed, and r²SCAN+rVV10, optB88-vdW and RPBE are single points on those structures. optB88-vdW is close kin to rev-vdW-DF2, so their agreement shows little. RPBE has no dispersion, so it binds large fragments too weakly, to the slab and to each other. A star marks what is adsorbed. Energies are electronic, with no zero-point energy unless they say so. PET-MAD ran with D3 dispersion. The slab is Ru80, with its lowest 40 atoms held, in a cell of 1.35 nm² by 25 Å, with a dipole correction. Its k-mesh is 2×2 shifted for structures and 3×3 for energies, which are extrapolated from a Gaussian smearing of 0.2 eV. Each energy had a search for lower electronic states. rev-vdW-DF2's also tested for a magnet, and the other methods have spin only where it found one. In a bond or a structure the slab's atoms are marked (s) and the layer's (l), and z is from the slab's highest atom under the layer alone. Atoms count as bonded within 1.22 times the sum of their covalent radii plus 0.1 Å, and hollows of different stacking aren't told apart. Wavenumbers are with the slab held still, so by the reduced mass the stretch of a bond to one of its atoms is too low, by up to about half where that atom is much the lighter. The layer is held still too, so the stretch of a heavy atom's bond to one of its light atoms can be several times too low. The layer's copies are spectators, and whatever the equation names is added to them. Every structure has that same count, which stay whole on the slab but are arranged anew, and its energy is taken against the layer alone, as its own search arranged it, which needn't be the lowest way. What is added can squeeze the spectators into the rest of a small cell, which can cost more than on a wide face at this coverage. Only a metal atom that is added, bare or in a complex, may bond to spectators, and not if one of its ligands is their like. Any other bond to one counts as another species, and so as another step. Whether such a layer would form, or last at a process's temperature, isn't tested here.", "the_layer_alone_in_rev-vdW-DF2": {"copies_by_their_bonds": {"C to 2 Ru": 8, "C to 1 Ru": 4}}, "known_errors": ["Against 9 binding energies of H, O and small molecules on Ru, Rh and Ir, derived from measurements, the mean absolute error was 0.33 eV (29% of the mean size) in rev-vdW-DF2, 0.49 (43%) in r²SCAN+rVV10, 0.33 (29%) in optB88-vdW and 0.29 (25%) in RPBE. In rev-vdW-DF2, all of them were too strong. RPBE's error is mostly that of NH₃ and two alkanes, which it binds too weakly or not at all. In rev-vdW-DF2, 7 differences between them of over 0.2 eV (0.61 on average) were 25% off, and 100% had the right sign. So rev-vdW-DF2 missed our pass mark (0.2 eV and 25%, with differences under 50% off and 85% right in sign). Trends between faces are barely tested. No measured case had a halogen, a precursor or a large ligand, or was on Mo or a compound.", "That check is of clean faces. Among spectators only two values were checked, water's binding among O on Ru and CO's barrier to burning among O on Rh (with 0.44 of a layer, against the measured 0.5), and the mean absolute error was 0.18 eV (20% of the mean size) in rev-vdW-DF2, 0.33 (37%) in r²SCAN+rVV10, 0.18 (21%) in optB88-vdW and 0.27 (30%) in RPBE. These are too few for a pass.", "A lower arrangement may exist. A fragment that is no step's reactant has seldom had such a start.", "Of 161 random states and tops on covered faces, a search twice as long from another seed found one lower by over 0.1 eV for 29 (18%), by 1.12 eV at most, and only a higher one for 25. It found one for 1 of the 2 that had none.", "In 14 random cases with no spin in the narrower cells, VASP's r²SCAN+rVV10 gave the saddles' heights over their two ends within 0.008 eV of this program's on average (1.0% of their mean size), and 0.04 eV at worst."], "search": "The learned potential PET-MAD relaxed 64 starts, and then 32 changes to the lowest. Some were set aside, as it broke up (1 start). Another learned potential relaxed the lowest again. DFT relaxed 5 of the proposed structures.", "reaction": "CH4(g) + H2O(g) → CH3O* + 1.5 H2(g)", "its_energy_eV": {"covered": {"rev-vdW-DF2": 0.23, "r²SCAN+rVV10": 0.14, "optB88-vdW": 0.13, "RPBE": 1.36, "range": "1.23 eV, 265% of their mean size (0.10 eV without RPBE)", "signs": "agree"}, "clean": {"rev-vdW-DF2": -0.03, "r²SCAN+rVV10": -0.05, "optB88-vdW": -0.11, "RPBE": 0.65}}, "rise_from_the_clean_face_eV": {"rev-vdW-DF2": 0.26, "r²SCAN+rVV10": 0.19, "optB88-vdW": 0.25, "RPBE": 0.7, "range": "0.51 eV, 146% of their mean size (0.07 eV without RPBE)", "signs": "agree"}, "in_rev-vdW-DF2": {"bonded": "O to 2 Ru", "bonded_on_the_clean_face": "O to 2 Ru", "bonds_to_the_slab_Å": {"O5–Ru(s)": [2.02, 2.03]}, "own_bonds_Å": {"C1–H2": 1.1, "C1–H3": 1.1, "C1–H4": 1.1, "C1–O5": 1.44}, "bader_charge_e": -0.34, "bader_charges_e": {"C1": 0.45, "H2": 0.07, "H3": 0.06, "H4": 0.06, "O5": -0.97}, "work_function_eV": {"the_layer_alone": 6.73, "with_it": 6.28}, "wavenumbers_cm-1": "122 157 197 218 354 418 955 1107 1133 1413 1417 1420 2954 3045 3052", "to_the_nearest_spectators_Å": ["H2–O(l) 2.61", "O5–C(l) 2.97", "O5–C(l) 2.98"], "structure_Å": "C1 0.00 0.00 2.86; H2 1.05 0.14 3.14; H3 -0.61 0.83 3.23; H4 -0.38 -0.95 3.25; O5 -0.14 -0.03 1.42; Ru(s) 0.09 1.38 -0.01; Ru(s) 0.40 -1.36 0.00; O(l) 3.43 0.35 2.10; C(l) 1.22 -2.67 1.41; C(l) 0.66 2.84 1.39"}, "run_times": ["a search for a fragment's layers with the learned potential PET-MAD (136 atoms): 5,752 s on 16 vCPUs (AMD EPYC).", "anneals by molecular dynamics, and relaxations with a learned potential, and not DFT (104 atoms): 30 s on one shared H100.", "relaxations with a learned potential, and not DFT, 2 runs (104 to 109 atoms): 4 to 5 s each on one shared H100.", "rev-vdW-DF2 relaxation of a slab in our DFT code, 10 runs (104 to 109 atoms): 214 to 744 s each on 16 vCPUs (AMD EPYC, Intel Xeon).", "rev-vdW-DF2 single point on a slab in our DFT code, with a search for lower electronic states, 3 runs (104 to 109 atoms): 109 to 1,662 s each on 16 vCPUs (AMD EPYC, Intel Xeon).", "a search for a fragment's poses with the learned potential PET-MAD (85 atoms): 176 s on 16 vCPUs (AMD EPYC).", "a search for a fragment's poses among spectators with the learned potential PET-MAD (109 atoms): 442 s on 16 vCPUs (AMD EPYC).", "r²SCAN+rVV10 single point on a slab in our DFT code, with a search for lower electronic states, 2 runs (104 to 109 atoms): 264 to 351 s each on 16 vCPUs (AMD EPYC).", "optB88-vdW single point on a slab in our DFT code, with a search for lower electronic states, 2 runs (104 to 109 atoms): 79 to 145 s each on 16 vCPUs (AMD EPYC).", "RPBE single point on a slab in our DFT code, with a search for lower electronic states, 2 runs (104 to 109 atoms): 65 to 69 s each on 16 vCPUs (AMD EPYC).", "rev-vdW-DF2 force constants of an adsorbate by finite differences in our DFT code (109 atoms): 1,031 s on 16 vCPUs (AMD EPYC)."]}